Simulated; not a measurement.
{"formula": "TiPt2", "space_group": "Cmcm", "property": "plasma frequency and Fermi velocity", "method": {"name": "r²SCAN", "program": "The DFT code and BoltzTraP2 26.3.1", "known_error": "In our tests on 28 metals, its plasma frequencies missed the measured ones by 13% in the median and were mostly too high, most of all in the magnets Fe and FeSn, at 1.7 and 2.6 times the measured."}, "notes": ["BoltzTraP2 interpolated the bands from 374 irreducible k-points. The sums over the Fermi surface are at 300 K, without spin–orbit coupling. The plasma frequency is Drude's, unscreened. All electrons are taken to have one mean free path λ, which isn't calculated. Correlations that make electrons heavier are left out."], "caution": "The crystal's structure or ground state is in some doubt; see the notes after the results.", "structure": {"cell": {"a": 8.462, "b": 4.766, "c": 4.591}, "sites": [["Ti", "4c", 0, 0.2179, 0.25], ["Pt", "8g", 0.1617, 0.6932, 0.25]], "relaxed_in": "r²SCAN", "starting_structure": "a calculated one from the Alexandria database"}, "values": {"plasma_frequency_eV": 3.82, "rms_fermi_velocity_1e5_m_per_s": 3.18, "resistivity_times_mean_free_path_1e-16_ohm_m2": 12.6, "lowest_plasma_frequency_eV": 2.92, "highest_plasma_frequency_eV": 4.27, "resistivity_times_mean_free_path_along_best_axis_1e-16_ohm_m2": 10.5, "resistivity_times_mean_free_path_along_worst_axis_1e-16_ohm_m2": 19.4}, "ground_state": {"method": "r²SCAN", "program": "dft", "energy_above_hull_meV_per_atom": 60, "magnetic_order": "none"}, "notes_on_the_results": {"notes": ["The plasma frequency is 4.27 eV along b, 4.13 along c and 2.92 along a, with a root mean square of 3.82. On their own k-mesh, these sums have 0.85 states per eV and atom at the Fermi level.", "The resistivity times λ is 10.5 × 10⁻¹⁶ Ω m² along b, 11.0 along c and 19.4 along a, with a harmonic mean of 12.6.", "The remaining notes are on the crystal's structure and ground state.", "Another structure of this formula, one built by analogy with a form of TiPd₂, in space group Immm, lies 16 meV per atom below the crystal."]}, "run_times": {"this_property": ["r²SCAN single point with band energies, 2 runs (6 atoms, 504 k-points): 25 s (bands at 155 k-points) and 49 s (bands at 320 k-points) on 4 vCPUs (Intel Xeon).", "r²SCAN single point with band energies (6 atoms, 504 k-points, bands at 374 k-points): 10 s on 16 vCPUs (Intel Xeon).", "BoltzTraP2, band interpolation and Boltzmann transport, 2 runs (6 atoms, 4 bands): 4 s (155 irreducible k-points) and 5 s (374 irreducible k-points) on 4 vCPUs (Intel Xeon).", "Together these used 8.2 vCPU-minutes."]}}